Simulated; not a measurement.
{"formula": "La2Ni4SnGe3", "space_group": "P-4m2", "property": "relaxed structure and formation energy", "method": {"name": "r²SCAN", "program": "dft", "known_error": "On alloys and other crystals with few anions or none in our tests, it missed measured formation enthalpies by 0.05 eV per atom and volumes by 1.5% on average. Its competing phases and elements may have used any of our builds. Put on one zero, their energies agreed within 0.13 meV per atom in nine of ten, but about one magnetic run in fifty ended in another state."}, "notes": ["A learned potential took the relaxation's first steps, and DFT finished it. No distortion of lower symmetry was looked for, except any that an order of spins or orbitals brings, so the crystal may be unstable against one.", "The values with spin–orbit coupling rest on a further run, with no atom moved. All the others leave it out.", "The hull is built from a list of measured and predicted phases of these elements, in the same method. Most of those were relaxed by a learned potential and then loosely by DFT, which in a few left the potential's cell as it was.", "In our tests the cohesive energies of 22 transition metals missed by 0.4 eV per atom on average, and a compound carries its elements' errors in proportion.", "The states at the Fermi level are averaged over about 0.1 eV.", "A label such as Ni1 counts that element's sites, in the structure's order.", "Our list of phases has no other structure of this formula, so none was compared.", "r²SCAN puts grey tin, the reference for Sn, about 0.1 eV per atom too far below white tin, the metal (against the real difference in Mehl et al., arXiv:2010.07168). So a metal's formation energy can be about 0.1 eV too high for each Sn atom, as our fit to measured intermetallics also finds, with a wide scatter. That changes its energy above the hull only where elemental Sn is a competing phase."], "structure": {"cell": {"a": 4.247, "c": 9.886}, "sites": [["La", "2g", 0, 0.5, 0.2382], ["Ni", "1a", 0, 0, 0], ["Ni", "1b", 0.5, 0.5, 0], ["Ni", "2g", 0, 0.5, 0.637], ["Sn", "1c", 0.5, 0.5, 0.5], ["Ge", "1d", 0, 0, 0.5], ["Ge", "2g", 0, 0.5, 0.8808]], "relaxed_in": "r²SCAN", "before_relaxation": {"source": "a calculated one from the Alexandria database", "space_group": "P-4m2", "cell": {"a": 4.272, "c": 9.956}, "sites": [["La", "2g", 0, 0.5, 0.2373], ["Ni", "1a", 0, 0, 0], ["Ni", "1b", 0.5, 0.5, 0], ["Ni", "2g", 0, 0.5, 0.6386], ["Sn", "1c", 0.5, 0.5, 0.5], ["Ge", "1d", 0, 0, 0.5], ["Ge", "2g", 0, 0.5, 0.8799]]}}, "values": {"formation_energy_eV_per_atom": -0.655, "energy_above_hull_meV_per_atom": 16, "cohesive_energy_eV_per_atom": 4.79, "band_gap_eV": 0.0, "states_at_fermi_level_per_eV_per_atom": 0.65, "unenhanced_sommerfeld_coefficient_mJ_per_K2_per_mol_of_atoms": 1.54, "density_g_per_cm3": 7.91, "volume_Å3_per_atom": 17.83, "magnetic_order": "none", "formation_energy_with_spin_orbit_eV_per_atom": -0.656, "band_gap_with_spin_orbit_eV": 0.0, "states_at_fermi_level_with_spin_orbit_per_eV_per_atom": 0.65, "dimensions_of_bonding": 3, "is_polar": false, "nearest_neighbours_Å": {"Ni–Ge": 2.41, "Ni–Sn": 2.52, "La–Ni": 3.17}, "neighbours": {"La": "8 Ni (4 at 3.17 and 4 at 3.25 Å), 6 Ge (4 at 3.22 and 2 at 3.35 Å) and 2 Sn at 3.35 Å [1 more Ge at 3.53 Å]", "Ni1 and Ni2": "4 Ge at 2.43 Å, 4 Ni at 3.00 Å and 4 La at 3.17 Å", "Ni3": "3 Ge (1 at 2.41 and 2 at 2.52 Å), 2 Sn at 2.52 Å and 4 La at 3.25 Å", "Sn": "4 Ni at 2.52 Å, 4 Ge at 3.00 Å and 4 La at 3.35 Å [distorted cuboctahedron]", "Ge1": "4 Ni at 2.52 Å, 4 Sn at 3.00 Å and 4 La at 3.35 Å [distorted cuboctahedron]", "Ge2": "5 Ni (1 at 2.41 and 4 at 2.43 Å) and 4 La at 3.22 Å [1 more La at 3.53 Å]"}, "shortest_distances_of_other_pairs_Å": {"Ge–Ge": 3.82}, "lowest_mixture_of_other_formulas": [{"formula": "LaNi2Ge2", "space_group": "I4/mmm", "share_of_atoms": 0.5, "formation_energy_eV_per_atom": -0.701, "structure_is_from": "the Materials Project"}, {"formula": "LaNi2SnGe", "space_group": "P4/nmm", "share_of_atoms": 0.5, "formation_energy_eV_per_atom": -0.641, "structure_is_from": "OQMD"}], "energy_above_that_mixture_meV_per_atom": 16}, "notes_on_the_results": {"notes": ["The formation energy is relative to double hcp La, ferromagnetic fcc Ni, grey Sn and diamond Ge.", "No lower state came from starting with parallel or opposed spins. The first, coarse run had moments, which died in the relaxation."]}, "run_times": {"relaxation_and_ground_state": ["The learned potential PET-OMat, first guess at the structure, which DFT may not use (10 atoms): 9 s on 4 vCPUs (AMD EPYC).", "r²SCAN single point, 9 runs (10 atoms): from 17 s (64 k-points, spin-polarised) to 54 s (486 k-points) on 4 vCPUs, summing to 5.5 min.", "r²SCAN single point, 3 runs (20 atoms, spin-polarised, light settings): from 22 s (98 k-points) to 40 s (128 k-points) on 16 vCPUs (AMD EPYC), summing to 96 s.", "r²SCAN relaxation, 2 runs (10 atoms, 256 k-points, spin-polarised, 4 steps): 22 to 28 s each on 16 vCPUs (AMD EPYC).", "r²SCAN single point with band energies (10 atoms, 256 k-points, bands at 126 k-points): 14 s on 16 vCPUs (AMD EPYC).", "r²SCAN single point with density of states (10 atoms, 147 k-points, 1,176-point k-mesh for the density of states): 43 s on 4 vCPUs (Intel Xeon).", "r²SCAN+SOC single point with density of states (10 atoms, 147 k-points, 1,176-point k-mesh for the density of states): 42 s on 16 vCPUs (AMD EPYC).", "Together these used 80 vCPU-minutes."]}}